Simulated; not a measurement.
{"formula": "Cu3TaTeSe2S", "space_group": "Cm", "property": "electronic permittivity and Born charges", "method": {"name": "HSE06 perturbation theory, with the ions held, on the structure from r²SCAN", "program": "dft", "known_error": "In our tests of HSE06 on 19 crystals without moments, the electronic permittivity was typically 2% from the measured one, and at worst 35% too low."}, "notes": ["The indices and the reflectance, at normal incidence, hold well below the gap and above the vibrations, and the polarisability is by Clausius and Mossotti's relation. A single permittivity is a mean over directions, and the single index and the reflectance follow from the mean electronic permittivity. The principal indices are listed lowest first, and the birefringence is their spread.", "Tensors have x along a and y in the plane of a and b, and a Born tensor is that of the atom at its site's listed position, with a row for each direction of the field. An element's sites are numbered in the structure's order.", "The structure's stability wasn't tested in HSE06.", "The values leave out spin–orbit coupling.", "The remaining notes are on the crystal's structure and ground state.", "r²SCAN puts Cu's and Ag's filled d levels too high, so such a compound's gap is typically 0.6 to 1.1 eV too narrow, and can close."], "structure": {"cell": {"a": 8.033, "b": 8.074, "c": 5.712, "beta": 92.48}, "sites": [["Cu", "2a", 0, 0, 0], ["Cu", "4b", 0.2443, 0.2432, 0.4933], ["Ta", "2a", 0.992, 0, 0.4983], ["Te", "2a", 0.7204, 0, 0.2189], ["Se", "4b", 0.4995, 0.2533, 0.7441], ["S", "2a", 0.2235, 0, 0.2729]], "relaxed_in": "r²SCAN", "starting_structure": "a calculated one from the Materials Project"}, "values": {"electronic_permittivity": 6.22, "refractive_index": 2.49, "principal_refractive_indices": [2.458, 2.485, 2.539], "birefringence": 0.081, "reflectance_below_the_gap": 0.183, "electronic_polarisability_Å3_per_formula_unit": 28.1, "electronic_permittivity_tensor": [[6.18, 0, 0.19], [0, 6.18, 0], [0.19, 0, 6.31]], "born_charges_e": [{"site": "Cu1", "mean": 0.33, "tensor": [[0.34, 0, -0.05], [0, 0.38, 0], [-0.07, 0, 0.27]]}, {"site": "Cu2", "mean": 0.32, "tensor": [[0.34, -0.07, -0.03], [-0.02, 0.26, -0.04], [-0.02, -0.03, 0.35]]}, {"site": "Ta", "mean": 1.93, "tensor": [[1.97, 0, -0.1], [0, 1.92, 0], [-0.09, 0, 1.9]]}, {"site": "Te", "mean": -0.43, "tensor": [[-0.85, 0, -0.58], [0, 0.02, 0], [-0.6, 0, -0.46]]}, {"site": "Se", "mean": -0.79, "tensor": [[-0.34, 0.08, 0.02], [0.05, -1.22, 0.64], [0.04, 0.66, -0.82]]}, {"site": "S", "mean": -0.87, "tensor": [[-1.46, 0, 0.74], [0, -0.4, 0], [0.71, 0, -0.76]]}]}, "ground_state": {"method": "r²SCAN", "program": "dft", "energy_above_hull_meV_per_atom": 0, "magnetic_order": "none"}, "run_times": {"this_property": ["HSE06 single point (8 atoms, 24 k-points): 13 s on 16 vCPUs (AMD EPYC).", "HSE06 DFPT permittivity and Born charges with their ground state (8 atoms, 24 k-points, further k-points of its own for the field's response): 3.0 min on 16 vCPUs (AMD EPYC).", "Together these used 51 vCPU-minutes."]}}